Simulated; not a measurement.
{"material": "amorphous SiO₂/largely crystalline HfO₂ with an oxide layer of 50% Be and 50% Ce", "family": "dipole layers between amorphous silica and largely crystalline hafnia", "design": {"dopant": "Be", "codopant": "Ce", "share": 50}, "added_cations_1e14_per_cm2": {"Be": 3.63, "Ce": 3.63}, "method": "Learned potentials made this structure. NEP89 quenched the two films, and PET-MAD relaxed them, and then, with every mass set to 25 u, melted the middle of the stack at 5000 K, held it at 3200 K for 4.5 ps, cooled it to 1400 K in 9 ps and then to 100 K, and relaxed it. r²SCAN at 500 eV (PAW, Γ point, dipole correction) then relaxed it for up to 12 steps, towards 0.12 eV/Å. Atoms tagged 0 stayed where the potentials put them, and those tagged 2 moved as one body. The undoped stacks' and crystalline oxides' values were calculated beforehand in the DFT code, with the same PAW files. A threshold shift is the vacuum step of a blank, which is the same stack with a layer of HfO₂, less this stack's.", "check_against_measurements": "This method missed its check: for six elements, differences between mean shifts were 0.32 V off, where 0.25 was allowed and predicting no change gives 0.44. That supports a large change's direction, and not its size. The other quantities are unchecked. No measured shift was compared for Be. No measured shift was compared for Ce.", "limits": "There is no silicon channel, gate metal or fixed charge, and the layer was put at the interface by hand. The potentials have no explicit long-range electrostatics. PET-MAD's energies favour large dipoles more than r²SCAN's do, so it probably exaggerates differences between layers. The slab's free faces can set its gap. The melt's height is fixed by an assumed volume for each oxide, which the added thickness mostly repeats.", "note": "This is one small glass. Its step scatters from glass to glass by 0.6 to 1.2 V, depending on the layer, so only the mean of many is a prediction. A state's shares are as the DFT code divides it among the atoms, and another division would give other shares.", "zero_of_the_shifts": "The blank only adds HfO₂ to HfO₂, which should shift nothing, yet its vacuum step lies 0.26 ± 0.05 V from that of the stack with no layer, for an unknown cause. So the zero of these shifts is unsure by about that much, and those from the blank were mostly more negative than the measured ones.", "threshold_shift_of_all_cells_V": {"mean": -0.338, "standard_error": 0.061, "cells": 125, "mean_from_the_stack_with_no_layer": -0.088}, "r2SCAN": {"vacuum_step_hafnia_less_silica_eV": -0.306, "slab_gap_eV": 0.289, "highest_filled_state_shares": {"Si": 0.0, "O": 0.96, "Hf": 0.04, "Be": 0.0, "Ce": 0.0}, "lowest_empty_state_shares": {"Si": 0.0, "O": 0.04, "Hf": 0.0, "Be": 0.0, "Ce": 0.95}, "threshold_shift_V": -0.315, "largest_force_left_eV_per_angstrom": 0.105, "dopants": {"Be": {"effective_coordination_number": 3.59, "oxygen_bond_angstrom": 1.623, "share_of_its_oxygens_on_Si": 0.64, "share_of_its_oxygens_on_Hf": 0.57}, "Ce": {"effective_coordination_number": 4.41, "oxygen_bond_angstrom": 2.205, "share_of_its_oxygens_on_Si": 0.59, "share_of_its_oxygens_on_Hf": 0.47}}, "Si_O_Si_bridges": 35, "oxygens_on_one_Si": 26, "O_O_bonds": 0}, "structure_from_the_learned_potentials": {"cell_angstrom": [10.5, 10.5, 29.0], "elements": "Si O O Si Si O O O O Si O O O Si O Si O Si O O O O Si O Si Si Si Si O O Si O O O Si Si Si Si O O O O Si O O O Si O O O O O O O O Si O O O O O O O O O Si O Si O Si O Si O O O Hf O O Hf O Hf Hf Hf O O Hf Hf O Hf O O O Hf O Hf O O O O O Hf Hf O O Hf O Hf O O O O O O Hf Hf O O Hf O O O O O Hf O Hf O O O Hf O Hf O O O Hf Hf O O Hf O O O O Be O O Be Ce Ce O Ce Be Ce O O O O O O O O Be O", "tags": "01111010111010101101110001110011001101001000010100111111110111100010000121221121212121122221121111212221221111211112212212112222221221121211212111111111111111111111", "positions_angstrom": [[6.169, 8.598, 8.672], [9.025, 0.65, 10.054], [10.035, 3.177, 9.928], [8.564, 0.679, 11.67], [7.63, 8.409, 15.021], [3.147, 6.063, 6.913], [3.182, 7.282, 11.243], [7.966, 6.501, 6.169], [5.298, 8.191, 9.982], [9.779, 2.696, 16.711], [6.836, 7.261, 15.803], [3.481, 0.656, 8.333], [8.08, 5.224, 12.839], [1.668, 5.991, 7.603], [2.829, 0.577, 11.783], [1.436, 3.488, 6.304], [2.777, 2.812, 15.306], [4.342, 4.437, 11.887], [7.749, 8.847, 8.863], [2.049, 10.485, 16.99], [4.995, 1.202, 10.36], [1.605, 4.857, 11.034], [9.06, 3.06, 6.649], [9.16, 4.525, 7.294], [2.323, 1.757, 8.52], [0.055, 4.294, 10.991], [6.877, 5.699, 11.906], [2.62, 5.981, 10.404], [2.502, 4.258, 5.291], [5.231, 5.897, 5.513], [8.886, 6.791, 10.069], [9.844, 5.696, 10.768], [0.892, 1.212, 9.042], [1.892, 6.64, 9.083], [4.719, 7.84, 11.42], [1.076, 9.348, 16.219], [6.396, 6.218, 6.657], [3.222, 10.032, 12.975], [6.425, 4.864, 7.594], [9.197, 1.808, 7.683], [8.904, 7.833, 14.18], [5.918, 7.503, 7.512], [6.14, 3.351, 7.017], [2.119, 2.193, 6.968], [5.834, 2.175, 8.087], [2.84, 2.565, 9.828], [3.899, 4.96, 5.94], [4.618, 9.221, 12.358], [10.445, 3.09, 5.709], [4.702, 3.563, 6.268], [2.169, 8.811, 13.122], [5.939, 4.369, 11.839], [3.976, 5.08, 10.401], [5.231, 6.106, 19.328], [5.735, 6.889, 12.286], [3.631, 1.773, 11.039], [5.814, 0.94, 13.231], [9.785, 10.429, 12.442], [7.493, 2.953, 6.134], [3.583, 5.214, 13.095], [7.394, 6.266, 10.46], [9.265, 8.196, 10.818], [10.417, 3.689, 12.507], [9.209, 6.753, 8.501], [0.376, 6.528, 6.682], [5.028, 0.92, 8.751], [5.426, 2.343, 16.001], [9.854, 1.72, 9.165], [5.696, 10.062, 8.251], [9.309, 6.097, 7.052], [1.32, 4.409, 7.664], [5.922, 3.93, 15.88], [7.352, 10.184, 21.892], [5.256, 10.323, 16.244], [2.098, 2.449, 23.657], [5.603, 3.82, 22.182], [6.718, 9.315, 14.024], [4.249, 1.014, 18.301], [3.854, 6.404, 23.285], [2.239, 8.947, 20.059], [2.102, 3.819, 22.184], [3.677, 1.13, 16.182], [9.102, 9.07, 22.184], [10.063, 0.733, 19.26], [5.605, 5.259, 23.708], [7.396, 3.969, 18.994], [3.796, 2.594, 19.443], [7.351, 7.658, 21.7], [0.354, 6.406, 23.285], [0.349, 7.658, 21.7], [9.102, 7.7, 23.658], [5.243, 9.118, 20.067], [6.579, 0.775, 14.946], [5.604, 0.009, 23.707], [1.293, 10.184, 18.953], [3.774, 2.936, 12.141], [9.341, 8.879, 19.869], [7.855, 5.926, 18.974], [2.099, 7.699, 23.66], [9.19, 3.756, 20.061], [2.101, 9.07, 22.186], [7.354, 6.405, 23.284], [3.847, 7.658, 21.701], [10.036, 3.401, 15.229], [0.352, 1.156, 23.282], [0.352, 10.183, 21.894], [0.291, 2.539, 19.646], [4.672, 8.066, 17.74], [7.191, 0.651, 18.438], [3.354, 0.218, 14.412], [0.348, 2.407, 21.698], [5.626, 3.379, 19.901], [0.562, 3.129, 17.682], [8.717, 10.008, 18.111], [5.626, 9.921, 18.28], [9.102, 0.008, 23.708], [3.846, 2.407, 21.699], [6.351, 6.779, 17.758], [0.354, 4.934, 21.895], [2.103, 0.008, 23.708], [1.996, 3.82, 19.95], [5.6, 2.45, 23.653], [10.436, 5.737, 18.054], [3.926, 7.495, 19.596], [2.105, 5.257, 23.709], [3.853, 1.156, 23.283], [9.099, 2.45, 23.654], [3.852, 4.934, 21.894], [5.6, 7.7, 23.656], [9.102, 3.821, 22.182], [0.152, 9.0, 17.55], [7.353, 1.157, 23.281], [3.852, 10.183, 21.894], [2.268, 6.497, 19.084], [6.41, 4.636, 17.276], [5.602, 9.071, 22.183], [1.776, 4.955, 18.045], [7.348, 2.41, 21.697], [2.05, 1.36, 19.635], [8.579, 3.347, 13.618], [9.103, 5.259, 23.708], [7.283, 8.542, 18.177], [7.353, 4.936, 21.892], [4.637, 4.845, 15.538], [3.417, 4.069, 16.177], [7.072, 3.749, 14.802], [0.186, 9.868, 14.979], [6.207, 10.035, 12.653], [10.456, 8.482, 12.977], [3.165, 6.882, 14.632], [9.763, 1.059, 16.698], [1.578, 4.11, 14.016], [8.244, 9.3, 10.224], [9.808, 6.841, 19.587], [1.268, 6.211, 13.803], [8.465, 1.348, 14.534], [8.463, 3.124, 17.528], [2.252, 5.228, 16.071], [8.205, 9.691, 15.975], [7.367, 10.056, 11.474], [8.208, 2.179, 12.045], [2.032, 8.107, 15.86], [9.379, 0.309, 15.348], [3.427, 3.603, 17.733]]}, "structure_after_r2SCAN": {"cell_angstrom": [10.5, 10.5, 29.0], "elements": "Si O O Si Si O O O O Si O O O Si O Si O Si O O O O Si O Si Si Si Si O O Si O O O Si Si Si Si O O O O Si O O O Si O O O O O O O O Si O O O O O O O O O Si O Si O Si O Si O O O Hf O O Hf O Hf Hf Hf O O Hf Hf O Hf O O O Hf O Hf O O O O O Hf Hf O O Hf O Hf O O O O O O Hf Hf O O Hf O O O O O Hf O Hf O O O Hf O Hf O O O Hf Hf O O Hf O O O O Be O O Be Ce Ce O Ce Be Ce O O O O O O O O Be O", "tags": "01111010111010101101110001110011001101001000010100111111110111100010000121221121212121122221121111212221221111211112212212112222221221121211212111111111111111111111", "positions_angstrom": [[6.169, 8.598, 8.672], [8.99, 0.67, 10.037], [10.046, 3.183, 9.907], [8.478, 0.795, 11.635], [7.569, 8.612, 15.0], [3.147, 6.063, 6.913], [3.133, 7.352, 11.251], [7.966, 6.501, 6.169], [5.253, 8.23, 9.966], [9.685, 2.939, 16.65], [6.77, 7.471, 15.776], [3.481, 0.656, 8.333], [8.06, 5.415, 12.818], [1.668, 5.991, 7.603], [2.775, 0.663, 11.714], [1.436, 3.488, 6.304], [2.684, 3.023, 15.235], [4.299, 4.504, 11.918], [7.749, 8.847, 8.863], [1.97, 10.704, 16.93], [4.987, 1.235, 10.353], [1.564, 4.907, 11.04], [9.06, 3.06, 6.649], [9.16, 4.525, 7.294], [2.323, 1.757, 8.52], [0.021, 4.333, 10.949], [6.824, 5.833, 11.906], [2.6, 6.025, 10.421], [2.502, 4.258, 5.291], [5.231, 5.897, 5.513], [8.838, 6.838, 10.055], [9.776, 5.707, 10.721], [0.892, 1.212, 9.042], [1.892, 6.64, 9.083], [4.665, 7.939, 11.408], [0.996, 9.578, 16.168], [6.396, 6.218, 6.657], [3.177, 10.173, 12.941], [6.425, 4.864, 7.594], [9.197, 1.808, 7.683], [8.863, 8.021, 14.2], [5.918, 7.503, 7.512], [6.14, 3.351, 7.017], [2.119, 2.193, 6.968], [5.834, 2.175, 8.087], [2.847, 2.624, 9.785], [3.899, 4.96, 5.94], [4.555, 9.327, 12.335], [10.445, 3.09, 5.709], [4.702, 3.563, 6.268], [2.132, 8.944, 13.112], [5.899, 4.49, 11.929], [3.96, 5.138, 10.425], [5.158, 6.402, 19.309], [5.685, 7.014, 12.29], [3.632, 1.847, 11.008], [5.74, 1.081, 13.164], [9.701, 10.57, 12.43], [7.493, 2.953, 6.134], [3.464, 5.283, 13.077], [7.328, 6.342, 10.434], [9.22, 8.234, 10.832], [10.348, 3.754, 12.473], [9.209, 6.753, 8.501], [0.376, 6.528, 6.682], [5.028, 0.92, 8.751], [5.329, 2.571, 15.912], [9.854, 1.72, 9.165], [5.696, 10.062, 8.251], [9.309, 6.097, 7.052], [1.32, 4.409, 7.664], [5.84, 4.161, 15.826], [7.25, 10.499, 21.811], [5.165, 10.547, 16.17], [1.996, 2.764, 23.576], [5.5, 4.135, 22.101], [6.655, 9.478, 13.981], [4.164, 1.281, 18.22], [3.752, 6.718, 23.204], [2.128, 9.221, 19.975], [2.0, 4.134, 22.103], [3.598, 1.346, 16.142], [8.999, 9.385, 22.104], [9.934, 1.039, 19.182], [5.503, 5.573, 23.627], [7.308, 4.228, 18.937], [3.694, 2.862, 19.374], [7.249, 7.973, 21.62], [0.252, 6.72, 23.204], [0.247, 7.972, 21.619], [9.0, 8.015, 23.577], [5.135, 9.418, 19.994], [6.492, 0.977, 14.888], [5.502, 0.323, 23.626], [1.154, 10.452, 18.909], [3.772, 2.991, 12.122], [9.3, 9.165, 19.779], [7.789, 6.186, 18.899], [1.997, 8.013, 23.579], [9.109, 4.062, 19.976], [1.999, 9.384, 22.105], [7.252, 6.72, 23.203], [3.745, 7.972, 21.62], [9.944, 3.609, 15.143], [0.25, 1.471, 23.201], [0.25, 10.498, 21.813], [0.19, 2.823, 19.576], [4.591, 8.33, 17.679], [7.092, 0.936, 18.338], [3.278, 0.398, 14.354], [0.246, 2.722, 21.617], [5.515, 3.656, 19.812], [0.47, 3.39, 17.593], [8.616, 10.295, 18.041], [5.538, 10.187, 18.221], [9.0, 0.323, 23.627], [3.744, 2.722, 21.618], [6.268, 7.045, 17.737], [0.252, 5.249, 21.814], [2.001, 0.322, 23.628], [1.889, 4.116, 19.849], [5.497, 2.765, 23.572], [10.358, 6.018, 17.963], [3.829, 7.778, 19.533], [2.003, 5.572, 23.629], [3.75, 1.471, 23.202], [8.997, 2.765, 23.573], [3.75, 5.248, 21.814], [5.498, 8.014, 23.575], [9.0, 4.136, 22.101], [0.05, 9.25, 17.479], [7.251, 1.471, 23.2], [3.749, 10.498, 21.814], [2.193, 6.77, 18.958], [6.303, 4.878, 17.224], [5.5, 9.386, 22.103], [1.691, 5.21, 17.969], [7.246, 2.724, 21.617], [1.942, 1.632, 19.533], [8.476, 3.499, 13.545], [9.001, 5.573, 23.627], [7.205, 8.812, 18.129], [7.251, 5.25, 21.811], [4.552, 5.075, 15.462], [3.326, 4.297, 16.093], [7.0, 3.955, 14.754], [0.123, 10.094, 14.912], [6.155, 10.167, 12.619], [10.396, 8.637, 12.97], [3.042, 7.057, 14.565], [9.672, 1.304, 16.613], [1.456, 4.249, 13.979], [8.228, 9.363, 10.215], [9.738, 7.108, 19.519], [1.201, 6.422, 13.715], [8.383, 1.537, 14.443], [8.375, 3.383, 17.456], [2.141, 5.426, 15.948], [8.125, 9.923, 15.912], [7.309, 10.143, 11.441], [8.118, 2.31, 11.952], [1.915, 8.303, 15.801], [9.299, 0.524, 15.284], [3.337, 3.867, 17.643]]}, "run_times": ["melt and quench of 2 cells with the learned potential PET-MAD, 64 runs (164 atoms): 2,115 to 5,025 s each on 4 vCPUs (AMD EPYC, Intel Xeon).", "r²SCAN relaxation, 128 runs (164 atoms): 393 to 2,494 s each on 16 vCPUs (AMD EPYC, Intel Xeon).", "HSE06 single point, 4 runs (164 atoms): 397 to 763 s each on 16 vCPUs (AMD EPYC)."]}